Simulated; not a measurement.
{"formula": "SrLaMg2", "space_group": "Fm-3m", "property": "optical response and colour of a metal", "method": {"name": "r²SCAN", "program": "dft", "known_error": "In our tests on 21 metals, its reflectance near 633 nm missed the measured one by 4 percentage points in the median, but by 19 to 28 in copper, TiN and AuAl₂, and in an earlier test by 38 in VN."}, "notes": ["The spectrum is that of independent particles, without local fields or spin–orbit coupling. The free electrons' damping isn't calculated, but taken as 0.1 eV. The transitions between bands are smeared by 0.1 eV, and their lifetimes, which would smooth peaks and dips, are left out.", "A reflectance is a flat surface's at normal incidence, and the colour is that of its mirror reflection in daylight. They and ε are means over polarisations. The film is free-standing and has that mean ε, and the sunlight is AM1.5G. The sphere is far smaller than the wavelength, and a value for a range is a mean over photon energy. The dip is the lowest clear local minimum from 390 to 750 nm, and its place is only rough.", "r²SCAN misplaces the f levels of La, so the transitions from or to them are unreliable.", "The lowest plasmon is taken as the first energy at which ε₁ rises through zero with an ε₂ under 2, or under 5 if that zero is sharp. The strongest peak of energy loss can lie far higher. Over 8 eV ε₁ often grazes zero, so the plasmon can be many eV wide, and another zero could have counted. Its energy hasn't been tested against measurement."], "caution": "The crystal's structure or ground state is in some doubt; see the notes after the results.", "values": {"unscreened_plasma_energy_of_free_electrons_eV": 3.44, "lowest_plasmon_eV": 9.69, "interband_onset_eV": null, "reflectance_percent": {"450 nm": 42, "550 nm": 66, "633 nm": 57, "650 nm": 59}, "permittivity_at_633_nm": {"ε1": -5.6, "ε2": 13}, "dip_in_reflectance": {"wavelength_nm": 460, "reflectance_percent": 41}, "interband_ε2": {"0.5 eV": 53, "0.75 eV": 44, "1 eV": 22, "1.25 eV": 15, "1.5 eV": 22, "2 eV": 13, "3 eV": 6.6, "5 eV": 2.9}, "plasmonic_quality_−ε1/ε2_at_633_nm": 0.44, "colour_CIELAB": {"L*": 82, "a*": -7, "b*": 17, "C*": 18}, "sunlight_absorbed_by_an_opaque_piece_percent": 41, "daylight_through_a_10_nm_film_percent": 39, "absorption_of_a_small_sphere_in_water_um2_per_um3": {"400 to 700 nm": 32, "700 to 1350 nm": 7.0}, "mean_interband_ε2_from_800_to_2500_nm": 29}, "structure": {"cell": {"a": 8.165}, "sites": [["Sr", "4a", 0, 0, 0], ["La", "4b", 0.5, 0.5, 0.5], ["Mg", "8c", 0.25, 0.25, 0.25]], "relaxed_in": "r²SCAN", "starting_structure": "a calculated one from the Alexandria database"}, "ground_state": {"method": "r²SCAN", "program": "dft", "energy_above_hull_meV_per_atom": 51, "magnetic_order": "none"}, "notes_on_the_results": {"notes": ["The mean ε₁ first rises through zero at 3.49 eV, but with an ε₂ of 6.3 that is too damped to count as a plasmon. The lowest zero that is sharp, or has little loss, is the plasmon at 9.69 eV.", "Up to 8 eV, the mean ε₂ of the transitions between bands has local peaks of 22 at 1.5 eV, 7.9 at 2.8 eV and 9.1 at 3.8 eV. It is already over 1 at 0.3 eV, the lowest energy that is looked at, so no onset is given. A clear window, in which it stays under 1 just above the plasmon, is looked for only where the plasmon lies under 5 eV.", "Between 0.5 and 5 eV, a small sphere of it in water absorbs with its most prominent peak at 3.12 eV, where its cross-section for each volume is 58 μm² per μm³ and ε is −2.2 + 5.5i. By 5 eV that cross-section has risen further, to 171. The sphere's plasmon needs ε₁ near −3.5 and a small ε₂.", "The remaining notes are on the crystal's structure and ground state.", "Another structure of this formula, one from Alexandria in space group P4/mmm, lies 15 meV per atom below the crystal."]}, "run_times": {"this_property": ["r²SCAN single point with independent-particle optics (4 atoms, 432 k-points, 75 bands, k·p interpolation between the k-points): 31 s on 4 vCPUs (Intel Xeon)."]}}